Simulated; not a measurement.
{"formula": "IrTe2", "space_group": "Pa-3", "property": "band gap", "method": {"name": "HSE06, without phonons or spin–orbit coupling", "program": "dft", "known_error": "In our tests HSE06 closed several narrow gaps, of up to 0.3 eV, and an optical one of 0.75 eV. A zero can also be false where the real crystal has a lower symmetry."}, "notes": ["The calculation keeps the crystal's symmetry, so it could miss a gap that needs orbitals or charges to order, or atoms to pair."], "caution": "The crystal's structure or ground state is in some doubt; see the notes after the results.", "values": {"band_gap_eV": 0.0, "band_gap_with_spin_orbit_eV": null}, "measured": ["Measured on IrTe2 (C2/m): band gap 0 eV (a metal, no gap)."], "structure": {"cell": {"a": 6.502}, "sites": [["Ir", "4a", 0, 0, 0], ["Te", "8c", 0.3663, 0.3663, 0.3663]], "relaxed_in": "r²SCAN", "starting_structure": "a calculated one from the Materials Project"}, "ground_state": {"method": "r²SCAN", "program": "dft", "energy_above_hull_meV_per_atom": 98, "band_gap_eV": 0.0, "band_gap_with_spin_orbit_eV": 0.0, "magnetic_order": "none"}, "notes_on_the_results": {"notes": ["HSE06 with spin–orbit coupling wasn't run, since so plain a metal would have no gap with it either.", "The remaining notes are on the crystal's structure and ground state.", "The crystal lies 98 meV per atom above another structure of this formula, one from the Materials Project in space group Pnma.", "Another structure of this formula, a measured one (COD 9009106) in space group P-3m1, lies 61 meV per atom below the crystal."]}, "run_times": {"this_property": ["HSE06 single point with band energies (12 atoms, 54 k-points, bands at 6 k-points): 34 s on 16 vCPUs (AMD EPYC).", "HSE06 single point (12 atoms, 54 k-points): 19 s on 16 vCPUs (AMD EPYC).", "Together these used 14 vCPU-minutes."]}}